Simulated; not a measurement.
{"formula": "Ba2Ag2SbP", "space_group": "P-6m2", "property": "Mössbauer parameters", "of": {"nucleus": "121Sb"}, "method": {"name": "r²SCAN+rVV10", "program": "dft", "known_error": "In our tests its isomer shifts missed 16 measured ones by 0.5 mm/s on average, and its quadrupole couplings missed 83 measured ones of various elements, three of them Sb's, by 10% in the median."}, "notes": ["The parameters are for atoms at rest. Velocities are for the γ ray of 37.13 keV. The coupling is eQVzz, for the ground level's tabulated quadrupole moment Q of −543 mb (Stone, IAEA, INDC(NDS)-0833, 2021).", "The isomer shift is against InSb, from the density at the nucleus by a straight line that is fitted to the measured shifts of 16 sites. In our tests that line put InSb itself at +0.47 mm/s, and not at zero. How well it ranks similar crystals hasn't been tested.", "Spin–orbit coupling is left out, which can move the gradients at and beside Sb. In our tests it moved some heavy elements' by next to nothing, and Bi's in Bi₂Se₃ by over half.", "The remaining notes are on the crystal's structure and ground state.", "The ground state's two gaps alone don't show whether spin–orbit coupling has inverted the bands.", "With spin–orbit coupling a gap in r²SCAN+rVV10 is usually too narrow, unless the bands are inverted, so it needn't be nearer the real one than the gap without."], "caution": "The crystal's structure or ground state is in some doubt; see the notes after the results.", "structure": {"cell": {"a": 4.683, "c": 9.009}, "sites": [["Ba", "2g", 0, 0, 0.2375], ["Ag", "1c", "1/3", "2/3", 0], ["Ag", "1f", "2/3", "1/3", 0.5], ["Sb", "1d", "1/3", "2/3", 0.5], ["P", "1e", "2/3", "1/3", 0]], "relaxed_in": "r²SCAN+rVV10", "starting_structure": "a calculated one from the Open Quantum Materials Database"}, "values": {"sites": {"Sb": {"isomer_shift_mm_per_s": 1.61, "quadrupole_coupling_mm_per_s": 4.17, "Vzz_1e21_V_per_m2": -9.52, "asymmetry": 0, "Vzz_axis": "along c"}}}, "ground_state": {"method": "r²SCAN+rVV10", "program": "dft", "energy_above_hull_meV_per_atom": 33, "magnetic_order": "none"}, "notes_on_the_results": {"notes": ["By Löwdin's projections, Sb's valence shell holds 1.54 s and 4.07 p electrons, of which the p orbital along the axis of Vzz holds 1.42 electrons, and the two across it 1.32 each on average. These counts move charge from anions to cations, so they compare only between sites with like neighbours, and to about 0.03 electron. In our tests an imbalance of under 0.2 electron followed the gradient poorly. In a few test crystals an s electron was worth about −19 mm/s of shift, and a p electron +1.", "The remaining notes are on the crystal's structure and ground state.", "In r²SCAN+rVV10, a gap as narrow as this crystal's is often half the real one, or less."]}, "run_times": {"this_property": ["r²SCAN+rVV10 single point with electric field gradients (6 atoms, 256 k-points): 13 s on 4 vCPUs (AMD EPYC).", "r²SCAN+rVV10 single point (6 atoms, 256 k-points): 16 s on 4 vCPUs (AMD EPYC).", "Together these used 1.9 vCPU-minutes."]}}